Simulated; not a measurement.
{"film": "MoSi2", "face": "tetragonal MoSi₂(110)", "precursor": "Mo(CO)6", "co_reactants": ["SiH4", "H2"], "about": "A calculated cycle of thermal atomic layer deposition (ALD), in growth on one face of the film itself, so it says nothing of nucleation on another material. Its values are calculated, and use a measurement only where they say so. The precursor and the process may never have been tried, and volatility wasn't calculated. * marks an adsorbed species, (g) a gas and (s) a solid. Formulas show which atoms are joined, and no multiple bonds.", "caveat": "In rev-vdW-DF2's tests of this slab with Cl, CO and an adatom, a finer k-mesh than the energies' moved an energy of adsorption by up to 0.005 eV (0.2%), a wider cell (where the site was the same) by 0.007 eV (0.3%), and more held layers by 0.04 eV (2.1%), where the percentages are of those energies' mean size. The film is taken to be this form of the crystal, though it may grow in another, or be amorphous.", "series": ["Thermal ALD on tetragonal MoSi₂(110) with SiH4 and then H2, in which the metal's precursor changes", "Thermal ALD on tetragonal MoSi₂(110) from Mo(CO)6, in which the co-reactant changes", "Thermal ALD from Mo(CO)6 and SiH4 and then H2, in which the film or its face changes"], "conditions": "Mo(CO)6 at 10 Pa for 2 s, then SiH4 at 100 Pa for 10 s, then H2 at 100 Pa for 10 s, each followed by 5 s in vacuum.", "method": {"slab": "The slab was cut from the crystal at rev-vdW-DF2's lattice (a = 3.215, c = 7.867 Å), and is 6.8 Å thick, with its lowest 50% of atoms held and Mo and Si outermost. In rev-vdW-DF2 its surface energy is 8% above that of the lowest face that was tried, (112), at chemical potentials midway between those of the film's equilibria with its two neighbouring solids.", "dft": "Plane-wave PAW DFT in our DFT code. Each adsorbed fragment and each step was calculated alone on a slab about 11 to 14 Å wide. Learned potentials proposed poses and paths, and rev-vdW-DF2 gave the structures and the adsorbates' harmonic vibrations. r²SCAN+rVV10, optB88-vdW and RPBE are single points on those. optB88-vdW is close kin to rev-vdW-DF2, so their agreement shows little. RPBE has no dispersion, and can leave a molecule unbound on those structures, which acts as a false barrier to its landing, so its kinetics means little for bulky precursors.", "network": "The steps were listed by rule: the loss of each ligand, the scissions of small fragments, chosen transfers of H and of ligands, and the ways to volatile products. A step outside that list may be faster. A metal complex or silane that any of our cycles doses is taken only in the pose in which it lands, even where a step makes it on the face. Some have a form that is lower by 0.2 to about 2 eV, so such a step can be far too slow. No step here joins C* to C2*, which can matter. ", "rates": "Harmonic transition-state theory, on the adsorbates' own modes less a saddle's lowest, with those under 50 cm⁻¹ raised to that, and ideal gases with their full entropy. There's no tunnelling, and equivalent paths count once. Diffusion and a molecule's landing in its adsorbed state are assumed to have no barrier. An atom joins or leaves a solid, with no barrier, as a bare adatom. On a flat face a lone one usually lies well above the solid, so the last ligand may leave more easily at a real step or island. A metal atom can also do so with one of the face's O, as at a kink, and in a further run with one halogen. Either can give etching, which may or may not be real. Where DFT's layers of a compound film's own elements, or of Al or Zn, gather into islands, atoms also pass straight between those and the solids, which can speed etching as well as growth, though a step's values are a lone adatom's. Other atoms first have to leave theirs.", "simulation": "Our own mean-field rate equations, with 15 sites a nm² and nothing fitted to measurements, ran from the clean face for up to 100 cycles. Residues can go on building up for thousands, so even a growth that isn't marked as still changing may later fall, or stop. By-products never return, one with a metal, Si or B but no C or H leaves no faster than its vapour pressure in that functional allows (where it isn't also a reactant, and the calculated solids and 100 Pa of O2 can make it up; RPBE's is often many powers of ten above the others', and can give false etching), and the face keeps its structure. In a cycle, residues stay on top and block the face, and a solid that their chemical potentials favour is only noted. The precursor was also run by itself, on the steps that all its cycles on this face share, and once more with its metal's carbides, nitrides, oxides and phosphides free to grow and one atomic layer of the film within reach. Any carbon of its own can also become graphite, with no barrier, in a third such run, and in no other. In those three its own O, and its N except on a nitride, are crowded as its other fragments are. No other solid has a surface of its own, so the model can miss the growth of an oxide that ends a real window. The cycles ended sooner only where they repeated exactly, or were very slow to integrate. Any others are marked as still changing if their deposit varied by over 5% plus 0.005 atoms a nm² in the last 30, unless they swing. A swing's mean can depend on the time steps. The metal and each calculated compound of the film's two elements can grow, with no barrier to nucleation or to mixing, though a bare metal atom reaches a compound only through its pure solid, and one atomic layer of the earlier film can react in each cycle, or in the whole of a reactant's run by itself. Many windows rest on that depth. Si or B that nothing takes up stays adsorbed, so its dose limits itself by assumption. Bare foreign adatoms that are under 1e-20 a site name no solid, unless the face also holds islands of them, or bare carbon chains.", "crowding": "A fragment's binding weakens as in DFT's layers of it, or of one with the same two or more atoms other than H, and steeply beyond the densest, which a small cell can make too sharp for a large ligand. Any other, and NH3, is raised by the layer's spreading pressure times its van der Waals footprint, and if it's volatile by at most its binding. Any attraction in DFT's layers is left out, unless single atoms gather into islands. A gas with a calculated vapour pressure counts as volatile above 1e-4 Pa, a sharp switch that can itself start or stop the growth. Only this cycle's own layers lend their curves, so another cycle on this face may crowd the same fragment differently. A molecule that may lie on top of the layer takes almost no room, so one that evaporates slowly can pile up past a layer. A metal complex's saddle is raised as its reactants are, and any other by the mean of its two sides. There are no hydrogen bonds between unlike species, so NH3 and H2O are hindered too much. In 5678 of our rev-vdW-DF2 calculations of a fragment or a saddle in a layer of another, made after this rule was chosen, the mean rise was 0.52 eV, and 0.80 eV by this rule, whose mean error was 0.50 eV (77% of the rises' mean size). 40% of those layers were of O, CO, Cl or F, and 75% on pure metals. A full layer can jam, since a step's products need their whole size in it, which can give a false lack of growth. Growth can be very sensitive to those sizes: making one residue 7% smaller cut one cycle's a hundredfold, and giving fragments that differ only in H their own sizes, in place of one, moved some onsets by over 200 K, in several functionals alike. The model also assumes that H crowds only H, that bare metal atoms crowd only each other, that a co-reactant's own O, N, halogen, Si, B, Al or Zn species crowd only each other (but for O beside a halide or oxide precursor), and that all the rest crowd each other. In DFT's layers those groups do crowd each other. The assumption stands in for a real layer's defects and for reactions on top of it, so the groups' amounts can add up to more than a real face holds. One further run has a single group."}, "checks_against_measurements": ["This model missed our pass mark against published processes (70% of each outcome right, and temperatures within 50 K, better than guessing their median and 75% in order). So did an earlier version, whose cases guided its changes. It ran at its own doses, on flat faces, and is fitted to no case, but wasn't built blind to any. Growth counted, self-limited or not, at any temperature that the paper tried, unless one foreign solid stayed favoured. The figures are rev-vdW-DF2's. Its new cases are too few for a pass. Of 6 processes that grew the metal, it grew it in 3, but all of those are just old cases with one more dose. In 6 that grew an oxide or a nitride, it grew no metal, but nothing else either. For 7 precursors, its temperatures of decomposition were a mean 219 K from the published ones (42% of the absolute temperature; +162 K with its sign), or 120 K (23%; +40 K) if their carbon can become graphite, against 85 K for guessing their median. Many of the published ones are only upper bounds, and one is disputed. On the old cases, which are no test of the changes, it grew the metal in 19 of the 24 that did (RPBE in 4, and rev-vdW-DF2 in 2 if every adsorbate crowds every other), and wrongly in 3 of the 11 that didn't. It was off by 78 K (16%; +58 K) in 18 lowest reported temperatures of growth, against 47 K for guessing, and by 267 K (50%; +255 K) in 8 of decomposition, or 126 K (24%; +37 K) with graphite, against 86 K. Temperatures outside 50 to 650 °C count as those ends, and without graphite 9 of the 15 precursors didn't decompose below 650 °C. Most of the processes that grew the metal burn the ligands of Ru, Rh or Ir, and none confirms the model's growth from a chloride, or of a silicide or an aluminide.", "The model also missed our pass mark on published processes for Co, Cu, Ni, Pt, W and four nitrides, with no silicide or aluminide among them. They were listed beforehand, but the model was then changed after runs on closely related cycles, and a few weren't calculated. In rev-vdW-DF2 it grew the metal in 13 of 15 that did (7 if every adsorbate crowds every other, and 4 in RPBE), though two of those were only a Cu precursor's own decomposition. The count stayed at 13 until more of nitrogen's steps were added, which made it 14, but that came after these results had been seen, so the gain is no test. It grew the metal in just 2 of 12 more that had been set aside as poorer tests. It grew a conducting nitride in 2 of 10 that did, and only from 450 °C. Of 28 that gave an oxide, another nitride or nothing, it wrongly grew the conductor in 11 (4 with that crowding), and nothing in 14. With O₂ or O₃ as the only co-reactant, all 12 processes of Co, Cu, Ni and W really gave oxides, but it gave the metal in 7. It was off by a mean 122 K (23% of the absolute temperature; +89 K with its sign) in 11 lowest reported temperatures of growth, most of all on the nitrides, against 79 K for guessing their median. In 11 temperatures of decomposition, many only bounds and none on Cu or Ni, it was off by 264 K (51%; +264 K), or 135 K (26%; +84 K) with graphite, against 66 K. Those figures count as 650 °C the 2 that didn't grow below that, and the 7 that didn't decompose (1 with graphite).", "Against the tabulated enthalpies of 26 whole reactions of 12 precursors (halides, carbonyls and RuO₄), for each molecule of precursor, the mean absolute error was 1.57 eV (47% of the mean size) in rev-vdW-DF2, 1.59 (47%) in r²SCAN+rVV10, 1.94 (57%) in optB88-vdW and 1.76 (52%) in RPBE. Every one was too far uphill in every method, so the methods' spread doesn't show this error. VASP repeated three of them in all but RPBE, and was a further 0.05 to 0.36 eV uphill (2% to 13% of the error). In rev-vdW-DF2, 93 differences between them of over 0.3 eV (5.1 on average) were 15% off, and 95% had the right sign. So rev-vdW-DF2 missed our pass mark (0.5 eV and 15%). For 3 that burn two precursors' ligands, the mean absolute error was 5.53 eV (8.9% of the mean size) in rev-vdW-DF2, 4.46 (7.1%) in r²SCAN+rVV10, 5.67 (9.1%) in optB88-vdW and 4.88 (7.8%) in RPBE. So rev-vdW-DF2 missed our pass mark (the same).", "Against 15 barriers of small molecules on Ru, Rh, Ir and NiAl, derived from measurements (three are those of functionals that match molecular beams, one of them RPBE), the mean absolute error was 0.41 eV (46% of the mean size) in rev-vdW-DF2, 0.50 (55%) in r²SCAN+rVV10, 0.35 (39%) in optB88-vdW and 0.16 (18%) in RPBE. On average rev-vdW-DF2 put the 7 from the gas 0.56 eV (77%) too low, the 5 splittings on the surface 0.29 eV (31%) too low and the 3 recombinations 0.28 eV (22%) too high. In rev-vdW-DF2, 29 differences between them of over 0.2 eV (0.87 on average) were 58% off, and 86% had the right sign. So rev-vdW-DF2 missed our pass mark (0.2 eV and 25%, with differences under 50% off and 85% right in sign). RPBE met it. Trends between faces are barely tested. No measured case had a halogen, a precursor or a large ligand, or was on Mo or a silicide.", "Against 9 binding energies of H, O and small molecules on Ru, Rh and Ir, derived from measurements, the mean absolute error was 0.33 eV (29% of the mean size) in rev-vdW-DF2, 0.49 (43%) in r²SCAN+rVV10, 0.33 (29%) in optB88-vdW and 0.29 (25%) in RPBE. In rev-vdW-DF2, all of them were too strong. RPBE's error is mostly that of NH₃ and two alkanes, which it binds too weakly or not at all. In rev-vdW-DF2, 7 differences between them of over 0.2 eV (0.61 on average) were 25% off, and 100% had the right sign. So rev-vdW-DF2 missed our pass mark (0.2 eV and 25%, with differences under 50% off and 85% right in sign). Trends between faces are barely tested. No measured case had a halogen, a precursor or a large ligand, or was on Mo or a compound."], "this_network": {"fragments": 43, "steps": {"with a saddle": 59, "with no saddle on their lowest proposed path": 2, "with an estimated top": 1}, "layers": 14}, "how_steps_are_given": "Each functional's list is the reaction energy and the barrier (electronic, in eV), and log10 of the rate constant per second at 200, 300 and 400 °C. All are for the bare face, and count from reactants that lie apart, so crowding changes them. A rate is the constant times each reactant's coverage, and a landing's is for one site at its dose's pressure. The bonds and the prefactor are rev-vdW-DF2's, and the prefactor goes with the electronic barrier at 300 °C. The lists of fastest steps rank only scissions, chosen transfers and desorption, and not additions or most other reverse steps, which may be faster.", "cycle": {"simulation": "rev-vdW-DF2's at 225 °C", "outcome": "unlimited growth, with solid SiC favoured", "its last cycle's balance for each Mo atom, to two figures, without traces but with side reactions, which an endless supply of gas can make huge": "Mo(CO)6(g) + 2 SiH4(g) → MoSi2(s) + 0.05 CO2(g) + 5.9 CO(g) + 3.9 H2(g) + 0.063 CH4(g)", "route": "One closed route along that cycle's net flows, for one unit of MoSi2. Others run beside it, so its net reaction needn't be the balance. On balance this route takes up no H2.", "net": {"reaction": "Mo(CO)6(g) + 2 SiH4(g) → MoSi2(s) + 6 CO(g) + 4 H2(g)", "electronic energy, and free energy at 200, 300 and 400 °C with each gas at 1 bar, in eV": {"rev-vdW-DF2": [3.27, -1.48, -2.38, -3.27], "r²SCAN+rVV10": [3.42, -1.33, -2.22, -3.12], "optB88-vdW": [3.69, -1.06, -1.95, -2.85], "RPBE": [3.15, -1.6, -2.49, -3.39]}, "agreement": "The functionals agree on the sign at 300 °C, where they differ by up to 0.54 eV, or 24% of its mean size.", "by_other_methods": {"about": "Enthalpy at 298 K, partly from measurement. The gases and the solid's free atoms are in each method, in Gaussians, with rev-vdW-DF2's vibrations. The atoms condense by their elements' measured enthalpies of sublimation (CRC Handbook, 2000), and a compound forms from its elements in rev-vdW-DF2. It has no spin–orbit coupling, whose lowering of a heavy atom would put deposition further downhill. No rate or simulation uses it. Against the tabulated enthalpies of 12 reductions of gaseous halides and oxides by H₂, the mean absolute error was 0.46 eV (20% of the mean size) in ωB97M-V, 0.55 (23%) in ωB97M(2) and 0.35 (15%) in CCSD(T). So ωB97M-V missed our pass mark (0.5 eV and 15%). On the 26 reactions by which the slabs' methods were checked, the mean absolute error was 0.72 eV (21% of the mean size) in ωB97M-V, 0.85 (25%) in ωB97M(2) and 0.32 (9.4%) in CCSD(T). On the 3 that burn ligands, the mean absolute error was 1.68 eV (2.7% of the mean size) in ωB97M-V, 1.68 (2.7%) in ωB97M(2) and 0.32 (2.1%) in CCSD(T) (on the 1 that gave a value). No scored case had Rh or Ir.", "enthalpy_at_25_°C_eV": {"CCSD(T)": 0.58, "ωB97M-V": 0.44, "ωB97M(2)": 1.26}}}, "doses": [{"dose": "Mo(CO)6", "sum": "Mo(CO)6(g) + 2 Si* → MoSi2(s) + 6 CO(g)", "steps": [{"step": "Mo(CO)6(g) → Mo(CO)6*", "rev-vdW-DF2": [-1.15, 0.0, 3.7, 3.7, 3.6], "r²SCAN+rVV10": [-1.25, 0.0, 3.7, 3.7, 3.6], "optB88-vdW": [-1.17, 0.0, 3.7, 3.7, 3.6], "RPBE": [0.68, 0.68, -8.6, -7.2, -6.2]}, {"step": "Mo(CO)6* → Mo(CO)5* + CO*", "note": "Its top is the highest of several saddles.", "rev-vdW-DF2": [-2.52, 0.3, 9.4, 10.0, 10.3], "r²SCAN+rVV10": [-2.63, 0.36, 8.8, 9.4, 9.9], "optB88-vdW": [-2.34, 0.33, 9.1, 9.7, 10.1], "RPBE": [-2.19, 0.31, 9.3, 9.8, 10.2], "bonds_at_the_saddle": "Mo–C 2.08 Å", "log10_prefactor": 12.6}, {"step": "Mo(CO)5* → Mo(CO)4* + CO*", "note": "Its lowest proposed path had no saddle. Any further barrier is the height of a pose on that path over the lowest one.", "rev-vdW-DF2": [-1.29, 0.3, 10.5, 11.1, 11.6], "r²SCAN+rVV10": [-1.37, 0.27, 10.9, 11.4, 11.8], "optB88-vdW": [-1.26, 0.23, 11.3, 11.8, 12.1], "RPBE": [-1.1, 0.07, 13.0, 13.1, 13.1], "log10_prefactor": 13.8}, {"step": "Mo(CO)4* → Mo(CO)3* + CO*", "rev-vdW-DF2": [-0.03, 0.22, 11.4, 11.8, 12.1], "r²SCAN+rVV10": [0.01, 0.23, 11.2, 11.7, 12.0], "optB88-vdW": [-0.07, 0.21, 11.5, 11.9, 12.2], "RPBE": [-0.52, 0.0, 13.0, 13.1, 13.1], "bonds_at_the_saddle": "Mo–O 3.09 Å", "log10_prefactor": 13.7}, {"step": "Mo(CO)3* → Mo(CO)2* + CO*", "note": "Its lowest proposed path only rose, with no saddle, so the barrier is a lower bound for that path.", "rev-vdW-DF2": [-0.6, 0.59, 7.7, 8.8, 9.6], "r²SCAN+rVV10": [-0.53, 0.68, 6.8, 8.1, 9.0], "optB88-vdW": [-0.56, 0.56, 8.0, 9.1, 9.8], "RPBE": [-0.49, 0.45, 9.2, 10.0, 10.6], "log10_prefactor": 14.0}, {"step": "Mo(CO)2* → Mo(CO)* + CO*", "rev-vdW-DF2": [0.47, 0.74, 5.1, 6.5, 7.5], "r²SCAN+rVV10": [0.55, 0.77, 4.8, 6.2, 7.3], "optB88-vdW": [0.37, 0.63, 6.3, 7.5, 8.3], "RPBE": [0.43, 0.58, 6.8, 7.9, 8.7], "bonds_at_the_saddle": "Mo–O 2.85 Å", "log10_prefactor": 13.0}, {"step": "Mo(CO)* → Mo* + CO*", "rev-vdW-DF2": [-0.06, 0.05, 12.1, 12.2, 12.3], "r²SCAN+rVV10": [0.02, 0.05, 12.1, 12.3, 12.3], "optB88-vdW": [-0.04, 0.07, 11.9, 12.0, 12.1], "RPBE": [-0.2, 0.0, 12.9, 12.9, 12.8], "bonds_at_the_saddle": "Mo–O 2.88 Å", "log10_prefactor": 12.7}, {"step": "CO* → CO(g)", "times": "6", "rev-vdW-DF2": [2.03, 2.03, -5.3, -1.7, 0.8], "r²SCAN+rVV10": [2.08, 2.08, -5.9, -2.2, 0.4], "optB88-vdW": [1.99, 1.99, -4.8, -1.3, 1.1], "RPBE": [1.62, 1.62, -1.0, 1.9, 3.8], "log10_prefactor": 16.2}, {"step": "Mo* → Mo(s)", "reaction_energy_eV": {"rev-vdW-DF2": -1.89, "r²SCAN+rVV10": -2.04, "optB88-vdW": -1.8, "RPBE": -1.8}}, {"step": "1/2 Mo(s) + Si* → 1/2 MoSi2(s)", "times": "2", "reaction_energy_eV": {"rev-vdW-DF2": -0.36, "r²SCAN+rVV10": -0.43, "optB88-vdW": -0.25, "RPBE": -0.44}}]}, {"dose": "SiH4", "sum": "2 SiH4(g) → 4 H2(g) + 2 Si*", "steps": [{"step": "SiH4(g) → SiH4*", "times": "2", "rev-vdW-DF2": [-1.29, 0.0, 5.2, 5.1, 5.1], "r²SCAN+rVV10": [-1.41, 0.0, 5.2, 5.1, 5.1], "optB88-vdW": [-1.13, 0.0, 5.2, 5.1, 5.1], "RPBE": [-0.62, 0.0, 5.2, 5.1, 5.1]}, {"step": "SiH4* → SiH3* + H*", "times": "2", "rev-vdW-DF2": [0.03, 0.03, 12.8, 12.9, 12.9], "r²SCAN+rVV10": [0.13, 0.13, 11.9, 12.3, 12.5], "optB88-vdW": [-0.03, 0.02, 12.8, 12.9, 12.9], "RPBE": [0.02, 0.03, 12.7, 12.8, 12.8], "bonds_at_the_saddle": "Si–H 2.40 Å", "log10_prefactor": 13.1}, {"step": "SiH3* → SiH2* + H*", "times": "2", "rev-vdW-DF2": [-0.27, 0.22, 11.5, 11.8, 12.1], "r²SCAN+rVV10": [-0.34, 0.22, 11.4, 11.8, 12.0], "optB88-vdW": [-0.21, 0.26, 11.0, 11.4, 11.7], "RPBE": [-0.18, 0.23, 11.3, 11.7, 12.0], "bonds_at_the_saddle": "Si–H 2.51 Å", "log10_prefactor": 13.7}, {"step": "SiH2* → SiH* + H*", "times": "2", "note": "Its top isn't a converged saddle, but is held where a learned potential's was.", "rev-vdW-DF2": [0.09, 0.1, 12.3, 12.4, 12.5], "r²SCAN+rVV10": [0.13, 0.13, 12.1, 12.3, 12.4], "optB88-vdW": [0.07, 0.11, 12.2, 12.3, 12.5], "RPBE": [0.11, 0.11, 12.2, 12.4, 12.5], "log10_prefactor": 13.3}, {"step": "SiH* → Si* + H*", "times": "2", "rev-vdW-DF2": [-0.04, 0.19, 11.4, 11.7, 11.9], "r²SCAN+rVV10": [0.05, 0.3, 10.2, 10.7, 11.0], "optB88-vdW": [-0.04, 0.2, 11.3, 11.6, 11.8], "RPBE": [0.06, 0.26, 10.6, 11.1, 11.3], "bonds_at_the_saddle": "Si–H 2.08 Å", "log10_prefactor": 13.3}, {"step": "2 H* → H2*", "times": "4", "rev-vdW-DF2": [-0.14, 0.15, 11.0, 11.3, 11.5], "r²SCAN+rVV10": [-0.21, 0.1, 11.5, 11.7, 11.8], "optB88-vdW": [-0.1, 0.22, 10.3, 10.7, 11.0], "RPBE": [-0.2, 0.11, 11.4, 11.6, 11.8], "bonds_at_the_saddle": "H–H 1.38 Å", "log10_prefactor": 12.6}, {"step": "H2* → H2(g)", "times": "4", "rev-vdW-DF2": [0.61, 0.61, 8.6, 9.6, 10.3], "r²SCAN+rVV10": [0.69, 0.69, 7.7, 8.9, 9.7], "optB88-vdW": [0.55, 0.55, 9.3, 10.1, 10.7], "RPBE": [0.38, 0.38, 11.1, 11.6, 12.0], "log10_prefactor": 15.0}]}]}, "competing_reactions": {"fastest_steps_of_each_reactant_and_ligand": {"Mo(CO)6*": [{"step": "Mo(CO)6* → Mo(CO)5* + CO*", "values": "as above"}, {"step": "Mo(CO)6* → Mo(CO)6(g)", "rev-vdW-DF2": [1.15, 1.15, 5.8, 7.8, 9.2], "r²SCAN+rVV10": [1.25, 1.25, 4.7, 6.9, 8.5], "optB88-vdW": [1.17, 1.17, 5.6, 7.7, 9.1], "RPBE": [-0.68, 0.0, 13.0, 13.1, 13.1], "log10_prefactor": 17.9}], "SiH4*": [{"step": "SiH4* → SiH3* + H*", "values": "as above"}, {"step": "SiH4* → SiH4(g)", "rev-vdW-DF2": [1.29, 1.29, 1.9, 4.3, 5.9], "r²SCAN+rVV10": [1.41, 1.41, 0.6, 3.2, 5.0], "optB88-vdW": [1.13, 1.13, 3.5, 5.6, 7.1], "RPBE": [0.62, 0.62, 9.0, 10.2, 10.9], "log10_prefactor": 15.6}], "H2*": [{"step": "H2* → 2 H*", "rev-vdW-DF2": [0.14, 0.29, 10.7, 11.1, 11.4], "r²SCAN+rVV10": [0.21, 0.31, 10.4, 10.9, 11.2], "optB88-vdW": [0.1, 0.32, 10.4, 10.8, 11.2], "RPBE": [0.2, 0.31, 10.5, 10.9, 11.2], "bonds_at_the_saddle": "H–H 1.38 Å", "log10_prefactor": 13.6}, {"step": "H2* → H2(g)", "values": "as above"}], "CO*": [{"step": "CO* → CO(g)", "values": "as above"}, {"step": "CO* → C* + O*", "rev-vdW-DF2": [-0.33, 1.7, -5.9, -2.9, -0.7], "r²SCAN+rVV10": [-0.55, 1.69, -5.9, -2.8, -0.7], "optB88-vdW": [-0.36, 1.68, -5.7, -2.7, -0.6], "RPBE": [0.07, 2.04, -9.6, -5.9, -3.3], "bonds_at_the_saddle": "C–O 1.87 Å", "log10_prefactor": 12.0}]}, "the_precursor_alone": {"about": "One dose and purge of the precursor on the clean face at 400 °C, in rev-vdW-DF2's simulation.", "gases_given_off_less_taken_up_per_nm2": {"CO(g)": 820, "Mo(CO)6(g)": -140, "CO2(g)": 0.022}, "left_on_each_nm2": {"C*": 0.12, "O*": 0.1}, "one_of_its_routes": "Mo(CO)6(g) → Mo(s) + 6 CO(g)", "steps": [{"step": "Mo(CO)6(g) → Mo(CO)6*", "values": "as above"}, {"step": "Mo(CO)6* → Mo(CO)5* + CO*", "values": "as above"}, {"step": "Mo(CO)5* → Mo(CO)4* + CO*", "values": "as above"}, {"step": "Mo(CO)4* → Mo(CO)3* + CO*", "values": "as above"}, {"step": "Mo(CO)3* → Mo(CO)2* + CO*", "values": "as above"}, {"step": "Mo(CO)2* → Mo(CO)* + CO*", "values": "as above"}, {"step": "Mo(CO)* → Mo* + CO*", "values": "as above"}, {"step": "CO* → CO(g)", "times": "6", "values": "as above"}, {"step": "Mo* → Mo(s)", "values": "as above"}]}, "by_thermodynamics": {"about": "Each reactant's most favourable overall reaction by itself or with the film, whatever its rate, among the calculated solids and this network's gases, by rev-vdW-DF2's free energy at 300 °C.", "Mo(CO)6": {"reaction": "8/3 MoSi2(s) + Mo(CO)6(g) → 3 SiO2(s) + 11/3 MoC(s) + 7/3 SiC(s)", "electronic energy, and free energy at 200, 300 and 400 °C with each gas at 1 bar, in eV": {"rev-vdW-DF2": [-16.04, -13.98, -13.54, -13.11], "r²SCAN+rVV10": [-17.69, -15.62, -15.19, -14.76], "optB88-vdW": [-17.06, -15.0, -14.56, -14.13], "RPBE": [-11.24, -9.18, -8.74, -8.31]}, "agreement": "The functionals agree on the sign at 300 °C, where they differ by up to 6.45 eV, or 50% of its mean size."}, "SiH4": {"reaction": "SiH4(g) → Si(s) + 2 H2(g)", "electronic energy, and free energy at 200, 300 and 400 °C with each gas at 1 bar, in eV": {"rev-vdW-DF2": [-0.24, -0.74, -0.84, -0.94], "r²SCAN+rVV10": [-0.18, -0.69, -0.78, -0.88], "optB88-vdW": [-0.2, -0.7, -0.8, -0.9], "RPBE": [0.0, -0.51, -0.6, -0.7]}, "agreement": "The functionals agree on the sign at 300 °C, where they differ by up to 0.24 eV, or 32% of its mean size."}, "H2": "none"}, "decomposition_in_the_gas": {"method": "Single points in Gaussian bases in our DFT code, on PBE0-D3(BJ) structures, for the single steps that a search with the learned potential OrbMol-v2 found likeliest. Saddles have transition-state theory's rates, and bonds that break without one a ceiling, from rejoining at every collision. The rates are for 10 Pa of the vapour in 100 Pa of N2, and are forward ones alone, so less is lost where the products rejoin. Surfaces, chains and routes of several steps aren't counted, and can be far faster. Against 5 measured rates of silanes' and aluminium alkyls' eliminations at high pressure, the rates were off by a mean factor of 18.1 in ωB97M-V, 19.8 in PBE0-D3(BJ) and 86.0 in r²SCAN-D4. As free-energy barriers, in ωB97M-V, 8 differences between them of over 0.2 eV (0.68 on average) were 29% off, and 100% had the right sign. So ωB97M-V missed our pass mark (tenfold, with differences under 50% off and 85% right in sign). No transition metal's rate was checked, nor the slowing at low pressure. These rates aren't in the simulation.", "Mo(CO)6": {"fastest_at_400_°C": "Mo(CO)6 → Mo(CO)5 + CO", "log10 of a ceiling on the calculated channels' forward rate per second at 200, 300 and 400 °C": {"ωB97M-V": [1.6, 4.4, 5.6], "PBE0-D3(BJ)": [0.0, 3.2, 5.1], "r²SCAN-D4": [0.0, 3.2, 5.1], "ωB97M(2)": [0.3, 3.5, 5.2], "CCSD(T)": [1.2, 4.1, 5.5]}}, "SiH4": {"fastest_at_400_°C": "SiH4 → SiH2 + H2", "doubts": ["This molecule is one of the check's. At 837 °C and high pressure, ωB97M-V's rate for single molecules is 7.4 times too slow."], "log10 of the calculated channels' forward rate per second at 200, 300 and 400 °C": {"ωB97M-V": [-13.9, -9.4, -6.3], "PBE0-D3(BJ)": [-14.8, -10.2, -6.9], "r²SCAN-D4": [-15.2, -10.5, -7.2], "ωB97M(2)": [-14.9, -10.2, -7.0], "CCSD(T)": [-14.4, -9.8, -6.7]}}, "H2": {"fastest_at_400_°C": "H2 → 2 H", "log10 of a ceiling on the calculated channels' forward rate per second at 200, 300 and 400 °C": {"ωB97M-V": [-39.8, -31.6, -25.8], "PBE0-D3(BJ)": [-38.0, -30.1, -24.5], "r²SCAN-D4": [-39.4, -31.3, -25.6], "ωB97M(2)": [-39.8, -31.6, -25.8], "CCSD(T)": [-40.2, -31.9, -26.1]}}}}, "simulated_growth": {"about": "Simulated every 25 °C. Growth is the metal's atoms a nm² in the last cycle, and counts from 0.15. It's unlimited, as in chemical vapour deposition, if it's over 30 or if a dose of the precursor by itself still deposits over a quarter as much after 200 to 1,900 s of it, on the shared steps, which lack any traps or routes that this cycle's add. That deposit may then still be changing, by tenfold or more. What one reactant deposits otherwise is named at about that share, and etching is a net loss of the metal. Such rates assume an endless supply of gas. Self-limited growth needn't be saturated, since the cycle may clear the residues that stop a reactant by itself. A window is where growth is self-limited, the metal's share of the deposit is within 9 at.% of the film's, the precursor doesn't go on depositing with its residues, and no foreign solid is named. One is named only if it's favoured at the end of every dose (in unlimited growth, of the precursor's), among the elements and the incomplete set of compounds, nearly all binary, that were calculated. The face also has to hold over one atom a nm² of each of its foreign elements, even if only in whole ligands, so a solid may be favoured within a window too. Of several, the one that gains most for each of its atoms is named, though another may be more stable. All four functionals put every checked deposition from a halide, a carbonyl or RuO4 too far uphill, by about half of its enthalpy's mean size, so a lack of growth, or etching, may be false even where they agree.", "doubt": "Any metal from the precursor by itself grows at this compound face's rates, though it would soon cover the face, so such growth may be false. The precursor's carbon has no sink in the model's main runs, so any that stays shuts the face, and limits the growth by assumption. A lack of deposition by the precursor alone, or a window's upper end, is therefore no sign that it's stable. In the other limit, if its carbon can also become graphite with no barrier, which may be too easy, the precursor alone first goes on depositing at 225 °C in rev-vdW-DF2. Only bare C atoms and chains become graphite, so any other fragments can jam the face, and delay that by over 100 K. In rev-vdW-DF2 at 375 to 400 °C a dose converts or removes nearly all of the main solid in the one layer within reach, so with a deeper reach it might go on.", "rev-vdW-DF2": {"outcomes": {"50 to 200 °C": "no growth of MoSi2, with solid SiO2 favoured", "225 °C": "unlimited growth, with solid SiC favoured", "250 to 300 °C": "unlimited growth, with solid C favoured", "325 to 350 °C": "unlimited growth, with solid C favoured; the precursor by itself deposits more if its residues can form Mo2C", "375 to 575 °C": "unlimited growth, with solid C favoured; a dose converts or removes nearly all of the main solid within reach, so the amounts may depend on that assumed depth; the precursor by itself deposits more if its residues can form Mo2C", "600 to 650 °C": "unlimited growth, with solid MoC favoured; a dose converts or removes nearly all of the main solid within reach, so the amounts may depend on that assumed depth; the precursor by itself deposits more if its residues can form Mo2C"}, "°C": [100, 150, 200, 250, 300, 350, 400], "Mo in a cycle": [0, 0.0077, 0.12, 0.6, 2.1, 17, 71], "Si in a cycle": [0, 0.015, 0.23, 1.2, 4.2, 34, 140], "Mo from the precursor alone, with no sink for its carbon": [0, 0.0069, 0.07, 0.64, 4.3, 15, 13], "the same if its residues can form solids": [0, 0.0069, 0.07, 0.64, 4.9, 29, 140], "Mo from the precursor alone, if its residues can form solids, and its carbon graphite, with no barrier": [0, 0.0069, 0.07, 0.64, 4.9, 29, 140], "still_changing_in_the_last_cycle": "50 °C", "C left in broken ligands by its first dose": [0, 0, 0, 0, 0.014, 0.12, 0.12], "at_200_°C_where_the_cycles_give_no_growth": {"left_on_each_nm2": {"Si*": 14, "CO*": 5.0, "O*": 0.58}, "most_limiting_step": "CO* → CO(g), in the dose and purge of Mo(CO)6. Its barrier on the bare face is 2.03 eV. Made ten times faster both ways, it raises the growth a few cycles later from 0.12 to 0.32, the most of 17 tried that pile up no residue. Over the last 20 of 200 more cycles the mean growth is 0.38 with that haste, and 0.12 without."}}, "r²SCAN+rVV10": {"outcomes": {"50 to 200 °C": "no growth of MoSi2, with solid SiO2 favoured", "225 °C": "unlimited growth, with solid SiO2 favoured", "250 to 300 °C": "unlimited growth, with solid C favoured", "325 to 375 °C": "unlimited growth, with solid C favoured; the precursor by itself deposits more if its residues can form Mo2C", "400 to 575 °C": "unlimited growth, with solid C favoured; a dose converts or removes nearly all of the main solid within reach, so the amounts may depend on that assumed depth; the precursor by itself deposits more if its residues can form Mo2C", "600 to 650 °C": "unlimited growth, with solid MoC favoured; a dose converts or removes nearly all of the main solid within reach, so the amounts may depend on that assumed depth; the precursor by itself deposits more if its residues can form Mo2C"}, "°C": [100, 150, 200, 250, 300, 350, 400], "Mo in a cycle": [0, 0, 0.048, 0.36, 1.5, 9.0, 37], "Si in a cycle": [0, 0.0077, 0.096, 0.72, 3.0, 18, 74], "Mo from the precursor alone, with no sink for its carbon": [0, 0, 0.034, 0.33, 2.5, 8.2, 7.0], "the same if its residues can form solids": [0, 0, 0.034, 0.33, 2.7, 17, 81], "Mo from the precursor alone, if its residues can form solids, and its carbon graphite, with no barrier": [0, 0, 0.034, 0.33, 2.7, 17, 81], "still_changing_in_the_last_cycle": "75 °C", "C left in broken ligands by its first dose": [0, 0, 0, 0, 0.014, 0.18, 0.25], "at_200_°C_where_the_cycles_give_no_growth": {"left_on_each_nm2": {"Si*": 14, "CO*": 5.1, "O*": 0.48, "CH*": 0.14}, "most_limiting_step": "CO* → CO(g), in the dose and purge of Mo(CO)6. Its barrier on the bare face is 2.08 eV. Made ten times faster both ways, it raises the growth a few cycles later from 0.048 to 0.15, the most of 17 tried that pile up no residue. Over the last 20 of 200 more cycles the mean growth is 0.16 with that haste, and 0.049 without."}}, "optB88-vdW": {"outcomes": {"50 to 200 °C": "no growth of MoSi2, with solid SiO2 favoured", "225 to 275 °C": "unlimited growth, with solid C favoured", "300 to 350 °C": "unlimited growth, with solid C favoured; the precursor by itself deposits more if its residues can form Mo2C", "375 to 600 °C": "unlimited growth, with solid C favoured; a dose converts or removes nearly all of the main solid within reach, so the amounts may depend on that assumed depth; the precursor by itself deposits more if its residues can form Mo2C", "625 to 650 °C": "unlimited growth, with solid MoC favoured; a dose converts or removes nearly all of the main solid within reach, so the amounts may depend on that assumed depth; the precursor by itself deposits more if its residues can form Mo2C"}, "°C": [100, 150, 200, 250, 300, 350, 400], "Mo in a cycle": [0, 0.0094, 0.15, 0.83, 3.6, 26, 88], "Si in a cycle": [0, 0.019, 0.29, 1.7, 7.3, 53, 180], "Mo from the precursor alone, with no sink for its carbon": [0, 0.0085, 0.1, 0.99, 6.3, 24, 12], "the same if its residues can form solids": [0, 0.0085, 0.1, 0.99, 7.7, 44, 210], "Mo from the precursor alone, if its residues can form solids, and its carbon graphite, with no barrier": [0, 0.0085, 0.1, 0.99, 7.7, 44, 210], "still_changing_in_the_last_cycle": "325 to 375 °C", "C left in broken ligands by its first dose": [0, 0, 0, 0, 0.021, 0.094, 0.12], "at_200_°C_where_the_cycles_give_no_growth": {"left_on_each_nm2": {"Si*": 14, "CO*": 4.8, "O*": 0.32, "CH*": 0.21}, "most_limiting_step": "CO* → CO(g), in the dose and purge of Mo(CO)6. Its barrier on the bare face is 1.99 eV. Made ten times faster both ways, it raises the growth a few cycles later from 0.15 to 0.47, the most of 14 tried that pile up no residue. Over the last 20 of 200 more cycles the mean growth is 0.5 with that haste, and 0.16 without."}}, "RPBE": {"outcomes": {"50 to 650 °C": "no growth of MoSi2"}, "°C": [100, 150, 200, 250, 300, 350, 400], "Mo in a cycle": [0, 0, 0, 0, 0, 0, 0], "Si in a cycle": [0, 0, 0, 0, 0, 0, 0], "Mo from the precursor alone, with no sink for its carbon": [0, 0, 0, 0, 0, 0, 0], "Mo from the precursor alone, if its residues can form solids, and its carbon graphite, with no barrier": [0, 0, 0, 0, 0, 0, 0], "C left in broken ligands by its first dose": [0, 0, 0, 0, 0, 0, 0], "at_400_°C_where_the_cycles_give_no_growth": {"left_on_each_nm2": {"Si*": 14}, "most_limiting_step": "Mo(CO)6* → Mo(CO)5* + CO*, in the dose and purge of Mo(CO)6. Its barrier on the bare face is 0.31 eV. Made ten times faster both ways, it raises the growth a few cycles later from 2.4e-08 to 2.4e-07, the most of 16 tried that pile up no residue. Over the last 20 of 200 more cycles the mean growth is 2.4e-07 with that haste, and 2.4e-08 without."}}, "rev-vdW-DF2, if every adsorbate crowds every other": {"50 °C": "no growth of MoSi2", "75 °C": "no growth of MoSi2, with solid SiC favoured", "100 to 300 °C": "no growth of MoSi2", "325 to 650 °C": "no growth of MoSi2; the precursor by itself deposits more if its residues can form Mo2C"}}, "one_simulated_cycle": {"about": "Cycle 100 of rev-vdW-DF2's simulation at 225 °C, on each nm². Only the largest amounts are given.", "doses": [{"dose": "Mo(CO)6", "gases_given_off_less_taken_up": {"CO(g)": 1.4, "Mo(CO)6(g)": -0.33, "H2(g)": 0.019, "CO2(g)": 0.0096}, "left_after_its_purge": {"Si*": 14, "CO*": 3.8, "O*": 0.97, "CH*": 0.48, "C*": 0.1}, "change_in_solids": {"MoSi2(s)": 0.33}}, {"dose": "SiH4", "gases_given_off_less_taken_up": {"H2(g)": 1.3, "SiH4(g)": -0.65, "CO(g)": 0.41, "CO2(g)": 0.006}, "left_after_its_purge": {"Si*": 14, "CO*": 3.4, "O*": 0.96, "CH*": 0.45, "C*": 0.14}, "change_in_solids": {}}, {"dose": "H2", "gases_given_off_less_taken_up": {"H2(g)": -0.079, "CO(g)": 0.077, "CH4(g)": 0.021}, "left_after_its_purge": {"Si*": 14, "CO*": 3.3, "O*": 0.98, "CH*": 0.52, "C*": 0.064}, "change_in_solids": {}}]}, "simulated_window_up_to_400_°C": {"rev-vdW-DF2": "none", "r²SCAN+rVV10": "none", "optB88-vdW": "none", "RPBE": "none", "agreement": "No functional has one.", "rev-vdW-DF2, if every adsorbate crowds every other": "none"}}